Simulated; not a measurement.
{"formula": "Bi2Se3", "space_group": "R-3m", "property": "a dopant's or impurity's charge states, levels and formation energy", "of": {"defect": "Pt on Bi's site"}, "series": ["Guests on Bi's site in Bi2Se3 (R-3m)", "Pt on Bi's site in different crystals"], "results": {"r²SCAN+rVV10": {"method": {"name": "r²SCAN+rVV10 supercell at one k-point, searched from several starting structures in PBEsol, corrected for its size, and set against HSE06's band edges, with the energies of the states that are stable or nearly so from a larger supercell of 95 atoms at four k-points", "program": "VASP 6.6.1 for the supercells and the alignment of the band edges, and our DFT code for the host's permittivities, gap in HSE06 and competing phases, with our own scripts for the search, the relaxations and the size correction", "known_error": "As it's run here, against 33 measured levels of 4d and 5d metals on a site (21 in Si or Ge), this method was 0.18 eV off on average, or 14% of the gap (35% at worst), and mostly too high, where guessing mid-gap is 26% off. Any that it didn't find in the gap (5) count as at its edge. That passed our mark. For impurities of all sorts it missed our pass mark in Ge, since it lacked over a fifth of the levels and it often mistook the change from one guest to another: 29 levels were 24% of the gap off on average, and mostly too high. The tests of the method as it's run here weren't blind: the calculation, and our rules for which values count, were refined after results on those cases had been seen, though nothing was fitted to them. Formation energies were checked only for 8 interstitial 3d metals in Si, and were 0.43 eV (16%) from measured ones on average, and mostly too low.", "formation_energies": "They are VASP's, all lowered by 0.01 eV, which is our DFT code's difference from it on single points at a charge of +1, each with its own elements. That is because VASP's PAW files here are lighter."}, "values": {"host_band_gap_in_HSE06_eV": 0.81, "stable_charges": [1, -1], "further_charges_may_be_stable": true, "transition_levels": [{"charges": "+1/-1", "above_valence_band_eV": 0.73, "below_conduction_band_eV": 0.08}], "formation_energy_with_fermi_level_at_valence_band_top_eV": {"+1": 0.73, "0": 1.52, "-1": 2.19}, "growth_for_these_energies": {"favours_the_defect": "most", "chemical_potentials_from_elements_at_0_K_eV": {"Pt": -0.33, "Bi": -0.34}, "in_equilibrium_with": ["solid BiPtSe from the Materials Project", "solid PtSe₂ from the Materials Project"]}}, "bader_charges": {"method": "Bader's partition of r²SCAN+rVV10's density in our DFT code, on VASP's structures and spins, in units of e. They are usually much smaller than formal charges.", "by_the_cell's_charge": {"+1": {"guest": 0.25, "atom_that_it_replaces": 1.11, "nearest_neighbours": [{"element": "Se", "count": 6, "mean_charge": -0.55, "in_the_perfect_crystal": -0.78}]}, "−1": {"guest": 0.06, "atom_that_it_replaces": 1.11, "nearest_neighbours": [{"element": "Se", "count": 4, "mean_charge": -0.61, "in_the_perfect_crystal": -0.78}]}}}, "second_code": {"method": "Our DFT code repeated the stable states in r²SCAN+rVV10 as single points on VASP's structures and spins, with its own PAW files and its own energies of the elements. It then searched each for a lower electronic state, with the spin free and the atoms held. The structures, the band edges, any change in a larger supercell and any hydrogen-like estimate are taken from the first calculation, so those aren't checked.", "levels_above_valence_band": {"(+1/−1)": {"VASP_eV": 0.73, "dft_eV": 0.73, "difference_as_percent_of_the_gap": -0.1}}, "formation_energy_from_the_elements_in_mid_gap": {"VASP_eV": 1.16, "dft_eV": 1.15, "difference_as_percent": -0.5}, "search_by_charge": {"+1": "It found no state more than 0.05 eV lower.", "−1": "It found no state more than 0.05 eV lower."}}}, "HSE06": {"method": {"name": "HSE06 supercell at one k-point, with the atoms relaxed from where r²SCAN+rVV10 left them after a search in PBEsol, and corrected for its size, with r²SCAN+rVV10's changes of energy in a larger supercell of 95 atoms at four k-points", "program": "Our DFT code, after the semilocal runs in VASP 6.6.1, with our own scripts for the search, the relaxations and the size correction", "known_error": "As it's run here, against 33 measured levels of 4d and 5d metals on a site (21 in Si or Ge), this method was 0.12 eV off on average, or 10% of the gap (32% at worst), and mostly too high, where guessing mid-gap is 26% off. Any that it didn't find in the gap (6) count as at its edge. That passed our mark. For impurities of all sorts it missed our pass mark in Ge, since it lacked over a fifth of the levels and it often mistook the change from one guest to another: 30 levels were 24% of the gap off on average, and mostly too high. The tests of the method as it's run here weren't blind: the calculation, and our rules for which values count, were refined after results on those cases had been seen, though nothing was fitted to them."}, "values": {"host_band_gap_eV": 0.84, "stable_charges": [1, -1], "further_charges_may_be_stable": true, "transition_levels": [{"charges": "+1/-1", "above_valence_band_eV": 0.71, "below_conduction_band_eV": 0.12}]}}, "DD-RSH-CAM": {"method": {"name": "DD-RSH-CAM supercell at one k-point, with the atoms relaxed from where r²SCAN+rVV10 left them after a search in PBEsol, and corrected for its size, with r²SCAN+rVV10's changes of energy in a larger supercell of 95 atoms at four k-points", "program": "Our DFT code, after the semilocal runs in VASP 6.6.1, with our own scripts for the search, the relaxations and the size correction", "known_error": "As it's run here, against 31 measured levels of 4d and 5d metals on a site (21 in Si or Ge), this method was 0.17 eV off on average, or 13% of the gap (32% at worst), and mostly too high, where guessing mid-gap is 25% off. Any that it didn't find in the gap (6) count as at its edge. That passed our mark. It gave no value for 2 more. For impurities of all sorts it missed our pass mark in Ge, since it lacked over a fifth of the levels and it often mistook the change from one guest to another: 30 levels were 23% of the gap off on average, and mostly too high. The tests of the method as it's run here weren't blind: the calculation, and our rules for which values count, were refined after results on those cases had been seen, though nothing was fitted to them."}, "values": {"host_band_gap_eV": 0.75, "stable_charges": [1, -1], "further_charges_may_be_stable": true, "transition_levels": [{"charges": "+1/-1", "above_valence_band_eV": 0.56, "below_conduction_band_eV": 0.18}]}}}, "formation_energy_from_the_elements_in_mid_gap": {"about": "The guest comes from its element at 0 K, and any atom that it replaces returns to its own, so no compound limits their chemical potentials. The Fermi level is in the middle of HSE06's gap, and each method has its own lowest charge there. The elements have r²SCAN's structures and magnetic orders in each method, but for weak moments and moves worth under 0.05 eV, and any change that r²SCAN found in a larger supercell is added in each. Unless it's noted otherwise, the r²SCAN and rev-vdW-DF2 values are VASP's, shifted by our DFT code's difference from it on single points in r²SCAN. The HSE06 value comes from the same code and supercells as its levels, with no dispersion forces. The rev-vdW-DF2 value comes from single points in VASP on r²SCAN's structures and spins, at each charge within 0.5 eV of the lowest in r²SCAN. HSE06's and rev-vdW-DF2's formation energies haven't been checked against measurements. HSE06's value rests on elemental Pt, and a hybrid is poorly suited to a metal with partly filled d bands.", "r²SCAN+rVV10": {"program": "VASP, shifted towards our DFT code", "charge": 1, "energy_eV": 1.15}, "HSE06": {"program": "our DFT code", "charge": 1, "energy_eV": 0.67, "by_charge_with_fermi_level_at_valence_band_top_eV": {"+1": 0.25, "−1": 1.68}}, "rev-vdW-DF2": {"program": "VASP, shifted towards our DFT code", "charge": 1, "energy_eV": 1.01}, "agreement": {"on_the_sign": "they agree", "spread_eV": 0.48, "spread_as_percent_of_the_mean_size": 51}}, "explaining_quantities": {"about": "These are for the first supercell, and the charges that came out stable, except those whose energy is only an estimate. Each functional relaxes from the last one's structure, and stops once it's predicted to gain under 8 meV more (16 in r²SCAN, after its first step), so distances may be a few hundredths of an Å off its own minimum, or still the last one's. One k-point can split bonds that should be equal, by as much as 6% for a soft centre in a narrow gap, and so a splitting of that size doesn't show a real distortion. A guest's move off its site may be false too. Orbitals are Kohn–Sham ones at the supercell's one k-point, which misses the band edges, and count from that functional's own valence-band top with no correction for the cell's charge, so they aren't transition levels. The nearest atoms needn't all be bonded.", "host_band_edges_on_r²SCAN+rVV10's_structure_with_the_mean_potentials_aligned": {"r²SCAN+rVV10": {"valence_band_top_eV": 0.0, "conduction_band_bottom_eV": 0.59}, "HSE06": {"valence_band_top_eV": -0.17, "conduction_band_bottom_eV": 0.64}}, "host_static_permittivity_in_r²SCAN_principal_values": [14.5, 81.7, 81.7], "r²SCAN+rVV10": {"moments_and_shares": "within VASP's atomic spheres", "nearest_atoms_of_the_replaced_atom_Å": {"Se": [2.84, 2.85, 2.86, 3.07, 3.07, 3.07]}, "by_charge": {"+1": {"nearest_atoms_Å": {"Se": [2.54, 2.55, 2.55, 2.59, 2.59, 2.59]}, "guest_off_its_site_Å": 0.33, "largest_move_of_a_host_atom_Å": 0.51, "the_cell's_moment_μB": 0, "highest_filled_orbital": {"eV": -0.27, "percent_on_the_guest": 3}, "lowest_empty_orbital": {"eV": 0.77, "percent_on_the_guest": 29}}, "-1": {"nearest_atoms_Å": {"Se": [2.48, 2.49, 2.52, 2.52, 3.1, 3.41]}, "guest_off_its_site_Å": 0.33, "largest_move_of_a_host_atom_Å": 0.54, "the_cell's_moment_μB": 0, "highest_filled_orbital": {"eV": 0.21, "percent_on_the_guest": 45}, "lowest_empty_orbital": {"eV": 1.05, "percent_on_the_guest": 9}}}}, "HSE06": {"moments_and_shares": "Hirshfeld's and Voronoi's, in our DFT code", "nearest_atoms_of_the_replaced_atom_Å": {"Se": [2.84, 2.84, 2.85, 3.06, 3.06, 3.07]}, "by_charge": {"+1": {"nearest_atoms_Å": {"Se": [2.52, 2.52, 2.52, 2.56, 2.56, 2.56]}, "guest_off_its_site_Å": 0.33, "largest_move_of_a_host_atom_Å": 0.52, "the_cell's_moment_μB": 0, "highest_filled_orbital": {"eV": -0.26, "percent_on_the_guest": 2}, "lowest_empty_orbital": {"eV": 1.18, "percent_on_the_guest": 13}}, "-1": {"nearest_atoms_Å": {"Se": [2.48, 2.48, 2.5, 2.51, 3.12, 3.44]}, "guest_off_its_site_Å": 0.32, "largest_move_of_a_host_atom_Å": 0.53, "the_cell's_moment_μB": 0, "highest_filled_orbital": {"eV": 0.02, "percent_on_the_guest": 24}, "lowest_empty_orbital": {"eV": 1.35, "percent_on_the_guest": 3}}}}, "DD-RSH-CAM": {"moments_and_shares": "Hirshfeld's and Voronoi's, in our DFT code", "nearest_atoms_of_the_replaced_atom_Å": {"Se": [2.84, 2.84, 2.85, 3.07, 3.07, 3.07]}, "by_charge": {"+1": {"nearest_atoms_Å": {"Se": [2.52, 2.52, 2.53, 2.56, 2.56, 2.56]}, "guest_off_its_site_Å": 0.34, "largest_move_of_a_host_atom_Å": 0.52, "the_cell's_moment_μB": 0, "highest_filled_orbital": {"eV": -0.3, "percent_on_the_guest": 1}, "lowest_empty_orbital": {"eV": 1.05, "percent_on_the_guest": 14}}, "-1": {"nearest_atoms_Å": {"Se": [2.48, 2.48, 2.51, 2.52, 3.12, 3.42]}, "guest_off_its_site_Å": 0.32, "largest_move_of_a_host_atom_Å": 0.54, "the_cell's_moment_μB": 0, "highest_filled_orbital": {"eV": -0.07, "percent_on_the_guest": 19}, "lowest_empty_orbital": {"eV": 1.24, "percent_on_the_guest": 3}}}}}, "structure": {"host": {"relaxed_in": "r²SCAN+rVV10", "relaxed_by": "our DFT code", "cell": {"a": 4.145, "c": 29.28}, "sites": [["Bi", "6c", 0, 0, 0.3994], ["Se", "3a", 0, 0, 0], ["Se", "6c", 0, 0, 0.2143]], "starting_structure": "a measured one from the Crystallography Open Database"}, "defect_in_r²SCAN+rVV10": {"supercell_vectors_Å": [[-10.362, 3.589, 0.0], [-4.145, -4.786, -9.76], [-6.217, -5.982, 9.76]], "the_16_nearest_atoms_from_the_guest_by_charge_Å": {"+1": [["Se", 0.0, 1.99, 1.58], ["Se", 1.73, -1.0, 1.59], ["Se", -1.71, -0.99, 1.6], ["Se", -1.84, 1.07, -1.47], ["Se", 1.85, 1.07, -1.45], ["Se", 0.03, -2.14, -1.45], ["Bi", -2.07, 3.54, 0.32], ["Bi", -4.11, 0.01, 0.33], ["Bi", -2.03, -3.57, 0.33], ["Bi", 2.08, 3.55, 0.32], ["Bi", 4.12, 0.0, 0.33], ["Bi", 2.07, -3.58, 0.32], ["Bi", 2.07, -1.22, -3.54], ["Bi", -2.08, -1.21, -3.55], ["Bi", 0.01, 2.4, -3.57], ["Se", -0.01, 4.78, -1.61]], "-1": [["Se", -1.69, -0.94, 1.55], ["Se", 1.69, -0.97, 1.55], ["Se", 1.81, 1.07, -1.39], ["Se", -1.8, 1.09, -1.39], ["Se", 0.01, -2.55, -1.77], ["Se", 0.0, 2.68, 2.1], ["Bi", -2.04, -3.49, 0.28], ["Bi", 2.04, -3.51, 0.29], ["Bi", -4.08, 0.07, 0.34], ["Bi", 4.09, 0.05, 0.33], ["Bi", 1.96, 3.59, 0.46], ["Bi", -1.99, 3.59, 0.48], ["Bi", 2.06, -1.18, -3.49], ["Bi", 0.01, 2.41, -3.51], ["Bi", -2.07, -1.17, -3.53], ["Se", -4.14, -2.34, -1.63]]}}}, "notes": {"on all the methods": ["Charges from +3 to −1 were calculated, in a supercell of 50 atoms whose images lie 11.0 Å apart. There, at one mean-value k-point, away from Γ, VASP relaxed 71 defect structures with PBEsol, and then, with r²SCAN+rVV10, the best at each charge that the defect held. A relaxation stops, often at its first step in the second functional, once it is predicted to gain under 4 meV more in the first or 8 meV in the second (16 after its first step), and that gain is counted. One that runs out of steps may have up to 50 meV left. The size correction (after Kumagai and Oba) uses a static permittivity of 15 to 82 by axis. Of the structures in PBEsol, 40 began from random distortions, at charges of +3, +1, 0 and −1, and ten of these came to no usable end. Where PBEsol left other forms near the best there, the lowest few were relaxed in r²SCAN+rVV10 too. Last, four in PBEsol began from the best structure of a nearby charge. That stage found no clearly lower state that is counted. Since the first supercell's size can decide between close structures, one more of them, at a charge of −1, was relaxed in r²SCAN+rVV10 in a larger one too. No clearly lower state came of that.", "Only the nearest neighbours are listed, so longer bonds may be left out.", "Every value leaves out spin–orbit coupling, which in r²SCAN+rVV10 narrows the host's gap by 0.55 eV (91%). It is strong in the 5d shell of Pt, so any level or spin that involves that shell is less sure.", "The host was relaxed with its symmetry kept. On a coarser k-mesh that both codes took, VASP's gap with the supercell's PAW files differs from our DFT code's in HSE06 by +0.001 eV (+0.1%), and in DD-RSH-CAM by +0.022 eV (+3.0%).", "DD-RSH-CAM's share of exact exchange comes from the electronic permittivity in r²SCAN, and wasn't made self-consistent. Fitted to the screening in the random-phase approximation on r²SCAN's bands, its inverse range is 1.19 Å⁻¹.", "Spin–orbit coupling closes the host's gap in r²SCAN, or nearly does, and may invert its bands, so that gap's change may understate how far the edges move.", "The search can still miss a lower structure. In 91 settled defects of a random sample, twelve further random starting structures at each charge that they held lowered the least energy at some Fermi level by over 0.1 eV in 11, in r²SCAN's first supercell. The median of those falls was 0.4 eV (17% of the gap), and the largest 1.9 eV. Counting unstable charges too, 27 of 424 states fell by over 0.1 eV. This record's values include no such further random structures.", "To scale any error here, 0.1 eV is 12% of this crystal's gap in HSE06. The tests and other runs of ours that the methods' notes cite mostly used earlier builds of the programs."], "on r²SCAN+rVV10": ["Aligned by the mean electrostatic potential, HSE06's valence-band top lies 0.17 eV below r²SCAN+rVV10's, and its conduction-band bottom 0.05 eV above r²SCAN+rVV10's, whose gap is 0.59 eV with the supercell's settings. Unless it is said below, a deep level stays put while those edges move, so its depth changes by that edge's shift.", "With r²SCAN+rVV10, VASP also relaxed the states that are stable or nearly so in a larger supercell, of 95 atoms whose images lie 14.3 Å apart, and corrected them likewise. That changed their energies by +0.17 eV at +1, +0.09 eV at 0 and +0.17 eV at −1. In that cell they and the perfect crystal were last relaxed with four k-points in place of one, which by itself changed their energies by up to 0.17 eV, except that a state with a trapped or a widely spread carrier kept one, and takes that change from a state without it. The results include those changes, while the structures are the first cell's. Any other charge takes the change of the nearest one that was repeated. Counting from the valence-band top, the first cell alone gave (+1/−1) at 0.73 eV. A still larger cell might move the formation energy by up to as much again, either way.", "The level (+1/−1) takes more than one electron at once, but there the charge 0 lies 0.06 eV higher, so near that a negative U isn't shown.", "At a charge of +1, it has 6 Se at 2.54 to 2.59 Å, where Bi had 6 Se at 2.85 to 3.08 Å, and lies 0.3 Å off the site. At a charge of −1, it has 5 Se at 2.48 to 3.10 Å, where Bi had 6 Se at 2.85 to 3.08 Å (of which 1 Se is now 3.41 Å away), and lies 0.3 Å off the site.", "At a charge of +3 it or the atoms near it can rearrange, but the best such structure that was found misses being stable by 0.41 eV where it comes nearest: it has 6 Se at 2.52 to 2.60 Å, where Bi had 6 Se at 2.85 to 3.08 Å, and lies 0.4 Å off the site, and 2 Se atoms have moved 0.9 Å towards the defect's site, and two Se have formed a bond of 2.35 Å.", "Where Pt has a partly filled d or f shell, its levels are less sure, since r²SCAN misplaces such a shell.", "The level (+1/−1) lies so near the conduction-band bottom that the charge −1 may not be stable.", "The chemical potentials rest on energies at 0 K in r²SCAN+rVV10, by our DFT code, of the elements, the host and any competing phases, each relaxed within its symmetry and searched for lower magnetic states in small cells. Those phases were picked from lists of known and predicted crystals by earlier calculations and learned potentials' estimates, so one may have been missed. Unmeasured cells that seem to be only the host with a little of the guest weren't counted."], "on HSE06": ["Our DFT code then relaxed the perfect cell and five of the defect's structures in HSE06, on the same lattice but without dispersion forces. The perfect cell's atoms moved by up to 0.03 Å, which gained 0.04 eV, and the defect's structures were given the same moves beforehand. The valence-band top and the gap of 0.84 eV are HSE06's by our DFT code for the crystal's own cell, whose atoms were relaxed likewise, but on a k-mesh and with its symmetry kept. That widened the gap by 0.03 eV.", "At each structure's end our DFT code searched for a lower electronic state, with the net spin free. The atoms were held in that search, so it can miss a state that is lower only once they have moved. For the states that count it found none more than 0.03 eV lower.", "With r²SCAN+rVV10, VASP also relaxed the states that are stable or nearly so in a larger supercell, of 95 atoms whose images lie 14.3 Å apart, and corrected them likewise. That changed their energies by +0.17 eV at +1, +0.09 eV at 0 and +0.17 eV at −1. In that cell they and the perfect crystal were last relaxed with four k-points in place of one, which by itself changed their energies by up to 0.17 eV, except that a state with a trapped or a widely spread carrier kept one, and takes that change from a state without it. HSE06 wasn't run in that cell, and its energies at those charges are given the same changes. Any other charge takes the change of the nearest one that was repeated.", "As the Fermi level rises through the gap, the defect's charge goes from +1 to −1. (+1/−1) lies 0.71 eV above the valence-band top and 0.12 eV below the conduction-band bottom. It takes more than one electron at once, but there the charge 0 lies 0.04 eV higher, so near that a negative U isn't shown.", "Counting from the valence-band top, the study from r²SCAN+rVV10's energies, in HSE06's gap of 0.81 eV on r²SCAN's structure, has (+1/−1) at 0.73 eV.", "At a charge of +1, it has 6 Se at 2.52 to 2.56 Å, where Bi had 6 Se at 2.84 to 3.07 Å, and lies 0.3 Å off the site. At a charge of −1, it has 5 Se at 2.48 to 3.12 Å, where Bi had 6 Se at 2.84 to 3.07 Å (of which 1 Se is now 3.44 Å away), and lies 0.3 Å off the site.", "At a charge of +3 it can rearrange, but the best such structure that was found misses being stable by 0.02 eV where it comes nearest: it has 6 Se at 2.50 to 2.58 Å, where Bi had 6 Se at 2.84 to 3.07 Å, and lies 0.4 Å off the site, and 2 Se atoms have moved 0.9 to 1.0 Å towards the defect's site, and two Se have formed a bond of 2.32 Å.", "The defect's own relaxation in HSE06 gained 0.04 eV at +3, 0.03 eV at +1, 0.09 eV at 0 and 0.03 eV at −1.", "The following capture's numbers are only for information, and aren't settled, since one of its two states isn't counted as stable. At a charge of −1 the defect can capture a hole from the valence-band top, which frees 0.67 eV. The atoms then move, by 7.9 amu^½ Å in mass-weighted distance, and give 0.47 eV to phonons, so the emission peaks at 0.20 eV. Of that relaxation, 0.06 eV is the correction for the cell's size, mostly for the ions' polarisation beyond it. The motion and its forces are only those within the cell. By the forces that set off that motion, the phonons' mean energy is 9 meV, and so the Huang–Rhys factor is 52. That makes the band 0.15 eV wide at half its height in the cold, and 0.37 eV at 300 K. The two states' parabolas cross 0.02 eV up, which is the classical barrier to capture without light. Any error in HSE06's gap passes into these energies. This capture is at the level (0/−1), 0.67 eV above the valence-band top and 0.17 eV below the conduction-band bottom. That isn't among the levels above, since the state at a charge of 0 misses being stable by 0.04 eV where it comes nearest. In that state, with one unpaired electron and 62% of the atoms' spin on one Pt and one Se, it has 6 Se at 2.52 to 2.86 Å, where Bi had 6 Se at 2.84 to 3.07 Å, and lies 0.3 Å off the site.", "Where Pt has a partly filled d or f shell, its levels are less sure, since its starting structures and spins come from semilocal functionals, and a hybrid too can misplace such a shell."], "on DD-RSH-CAM": ["Our DFT code then relaxed the perfect cell and five of the defect's structures in DD-RSH-CAM, on the same lattice but without dispersion forces. The perfect cell's atoms moved by up to 0.01 Å, which gained 0.01 eV, and the defect's structures were given the same moves beforehand. The valence-band top and the gap of 0.75 eV are DD-RSH-CAM's by our DFT code for the crystal's own cell, whose atoms were relaxed likewise, but on a k-mesh and with its symmetry kept. That widened the gap by 0.02 eV. DD-RSH-CAM's share of exact exchange falls from 100% at short range to 6% at long range, which is the inverse of the crystal's electronic permittivity, and is half way between at 0.4 Å.", "At each structure's end our DFT code searched for a lower electronic state, with the net spin free. The atoms were held in that search, so it can miss a state that is lower only once they have moved. For the states that count it found none more than 0.03 eV lower.", "With r²SCAN+rVV10, VASP also relaxed the states that are stable or nearly so in a larger supercell, of 95 atoms whose images lie 14.3 Å apart, and corrected them likewise. That changed their energies by +0.17 eV at +1, +0.09 eV at 0 and +0.17 eV at −1. In that cell they and the perfect crystal were last relaxed with four k-points in place of one, which by itself changed their energies by up to 0.17 eV, except that a state with a trapped or a widely spread carrier kept one, and takes that change from a state without it. DD-RSH-CAM wasn't run in that cell, and its energies at those charges are given the same changes. Any other charge takes the change of the nearest one that was repeated.", "As the Fermi level rises through the gap, the defect's charge goes from +1 to −1. (+1/−1) lies 0.56 eV above the valence-band top and 0.18 eV below the conduction-band bottom. It takes more than one electron at once, but there the charge 0 lies 0.02 eV higher, so near that a negative U isn't shown.", "Counting from the valence-band top, the study from r²SCAN+rVV10's energies, in HSE06's gap of 0.8 eV, has (+1/−1) at 0.73 eV. That puts (+1/−1) 0.08 eV below HSE06's conduction-band bottom.", "At a charge of +1, it has 6 Se at 2.52 to 2.56 Å, where Bi had 6 Se at 2.85 to 3.08 Å, and lies 0.3 Å off the site. At a charge of −1, it has 5 Se at 2.48 to 3.12 Å, where Bi had 6 Se at 2.85 to 3.08 Å (of which 1 Se is now 3.42 Å away), and lies 0.3 Å off the site.", "At a charge of +3 it can rearrange, but the best such structure that was found misses being stable by 0.22 eV where it comes nearest: it has 6 Se at 2.50 to 2.58 Å, where Bi had 6 Se at 2.85 to 3.08 Å, and lies 0.4 Å off the site, and 2 Se atoms have moved 0.9 to 1.0 Å towards the defect's site, and two Se have formed a bond of 2.32 Å.", "The defect's own relaxation in DD-RSH-CAM gained 0.03 eV at +3, 0.02 eV at +1, 0.09 eV at 0 and 0.02 eV at −1.", "The following capture's numbers are only for information, and aren't settled, since one of its two states isn't counted as stable. At a charge of −1 the defect can capture a hole from the valence-band top, which frees 0.54 eV. The atoms then move, by 7.5 amu^½ Å in mass-weighted distance, and give 0.41 eV to phonons, so the emission peaks at 0.13 eV. Of that relaxation, 0.06 eV is the correction for the cell's size, mostly for the ions' polarisation beyond it. The motion and its forces are only those within the cell. By the forces that set off that motion, the phonons' mean energy is 9 meV, and so the Huang–Rhys factor is 47. That makes the band 0.14 eV wide at half its height in the cold, and 0.35 eV at 300 K. The two states' parabolas cross 0.01 eV up, which is the classical barrier to capture without light. Any error in DD-RSH-CAM's gap passes into these energies. This capture is at the level (0/−1), 0.54 eV above the valence-band top and 0.20 eV below the conduction-band bottom. That isn't among the levels above, since the state at a charge of 0 misses being stable by 0.02 eV where it comes nearest. In that state, with one unpaired electron and 65% of the atoms' spin on one Pt and one Se, it has 6 Se at 2.52 to 2.88 Å, where Bi had 6 Se at 2.85 to 3.08 Å, and lies 0.3 Å off the site.", "Where Pt has a partly filled d or f shell, its levels are less sure, since its starting structures and spins come from semilocal functionals, and a hybrid too can misplace such a shell."]}, "run_times": ["HSE06 single point, with a search for lower states, in our DFT code, 2 runs (50 atoms): 274 to 353 s each on 8 vCPUs (AMD EPYC).", "HSE06 relaxation, with a search for lower states, in our DFT code, 7 runs (50 atoms): 186 to 1,951 s each on 8 vCPUs (AMD EPYC, Intel Xeon).", "HSE06 band edges of the host in our DFT code, 2 runs (5 atoms): 9 s each on 16 vCPUs (Intel Xeon).", "HSE06 relaxation of the host's own cell in our DFT code (5 atoms): 45 s on 8 vCPUs (Intel Xeon).", "DD-RSH-CAM single point, with a search for lower states, in our DFT code, 2 runs (50 atoms): 323 to 558 s each on 8 vCPUs (AMD EPYC).", "DD-RSH-CAM relaxation, with a search for lower states, in our DFT code, 7 runs (50 atoms): 380 to 1,614 s each on 8 vCPUs (AMD EPYC, Intel Xeon).", "DD-RSH-CAM band edges of the host in our DFT code, 2 runs (5 atoms): 9 to 12 s each on 16 vCPUs (Intel Xeon).", "DD-RSH-CAM relaxation of the host's own cell in our DFT code (5 atoms): 32 s on 8 vCPUs (AMD EPYC).", "HSE06 single point of a reference in our DFT code, 2 runs (1 to 2 atoms): 9 to 69 s each on 8 vCPUs (AMD EPYC, Intel Xeon).", "r²SCAN+rVV10 single point, with a search for lower states, in our DFT code, 3 runs (50 atoms): 83 to 242 s each on 8 vCPUs (AMD EPYC, Intel Xeon).", "r²SCAN+rVV10 single point of a reference in our DFT code, 2 runs (1 to 2 atoms): 4 to 6 s each on 8 vCPUs (AMD EPYC)."]}